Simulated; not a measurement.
{"formula": "Y4AlSbS9", "space_group": "Aea2", "property": "refractive index and optical absorption", "method": {"name": "r²SCAN by independent particles, moved to HSE06's gap, without excitons, local fields, phonons or spin–orbit coupling", "program": "dft", "known_error": "In our tests on 54 crystals with direct gaps over 1.2 eV, it missed the refractive index measured below the gap by 3% on average, while Abbe numbers were about a quarter too high, and absorption near the edge was often only half the measured."}, "notes": ["Local fields, which are strong in a molecule or a molecular ion, would lower the index most along its bonds, and can halve the birefringence. If p, d or f levels of Sb form a band edge, spin–orbit coupling mixes them, which can brighten a weak or forbidden transition, though not one that parity forbids.", "The onsets share the error of HSE06's gap. In our tests on 150 semiconductors to which it gave 1 to 4 eV, HSE06 missed the measured gap by 0.3 eV on average, and was up to about 1 eV too narrow in ionic ones.", "Coordinates of k are in the reciprocal axes of the conventional cell.", "The remaining notes are on the crystal's structure and ground state.", "The gap in r²SCAN is typically 20 to 30% too narrow, by our tests."], "caution": "Some of these results are doubtful; see the notes after them.", "values": {"refractive_index_at_long_wavelengths": 2.6, "electronic_permittivity": 6.74, "refractive_index_at_589_nm": 2.77, "refractive_index_at_589_nm_by_polarisation": {"along a": 2.85, "along b": 2.77, "along c": 2.69}, "birefringence_at_long_wavelengths": 0.118, "birefringence_at_589_nm": 0.155, "abbe_number": 12, "onset_of_direct_absorption_at_1_per_μm_eV": 3.28, "onset_above_band_gap_eV": 0.09, "onset_of_direct_absorption_at_10_per_μm_eV": 3.5, "direct_absorption_at_589_nm_per_μm": 0, "efficiency_of_an_ideal_solar_cell_0.5_μm_thick_by_direct_absorption_percent": 2.3}, "structure": {"cell": {"a": 13.504, "b": 13.863, "c": 14.129}, "sites": [["Y", "8b", 0.0995, 0.1719, 0], ["Y", "8b", 0.1043, 0.1095, 0.4526], ["Y", "8b", 0.1858, 0.1653, 0.7188], ["Y", "8b", 0.1887, 0.39, 0.4916], ["Al", "8b", 0.0905, 0.3945, 0.2272], ["Sb", "8b", 0.1138, 0.4202, 0.7635], ["S", "4a", 0, 0, 0.0092], ["S", "4a", 0, 0, 0.638], ["S", "8b", 0.0124, 0.1911, 0.8197], ["S", "8b", 0.0697, 0.2538, 0.5745], ["S", "8b", 0.082, 0.0942, 0.2565], ["S", "8b", 0.0992, 0.4096, 0.9363], ["S", "8b", 0.1877, 0.3011, 0.133], ["S", "8b", 0.1962, 0.4852, 0.315], ["S", "8b", 0.2447, 0.2319, 0.3869], ["S", "8b", 0.2465, 0.0579, 0.0709]], "relaxed_in": "r²SCAN", "starting_structure": "a guess, made by putting other elements into another crystal's structure, and relaxing or resizing it with learned potentials"}, "ground_state": {"method": "r²SCAN", "program": "dft", "energy_above_hull_meV_per_atom": 0, "magnetic_order": "none"}, "notes_on_the_results": {"notes": ["Every transition is moved up by 0.57 eV, which makes the least direct gap 3.28 eV, as in HSE06. The band gap in HSE06 is 3.19 eV, and without phonons nothing is absorbed between the two.", "The transition across r²SCAN's least direct gap, at a point near k = (0.17, 0, 1), is weak: its Kane energy 2|p|²/m is 0.50 eV, as a mean over polarisations (0.00 along a, 1.3 along b and 0.17 along c). That is summed over the 2 transitions within about 0.03 eV of the lowest. The first transition at that point whose mean Kane energy is 1 eV or more lies 0.37 eV higher.", "The polarisations' onsets lie close together: their spread, from where one reaches 1 per μm to where all do, is 0.02 eV.", "Up to 10 eV, the mean ε₂, smoothed by 0.1 eV, has a peak of 9.6 at 5.8 eV.", "Sunlight (AM1.5G) offers 1.1 mA/cm² above the band gap of 3.19 eV, of which a film 500 nm thick on a mirror, with no reflection at its front, absorbs 0.9 by direct transitions. With only the radiative loss of a perfect absorber with that gap, a film's efficiency would be 2.3%.", "Spin–orbit coupling, which is left out, narrows the least direct gap by 0.06 eV, and may move the onsets by as much."]}, "run_times": {"this_property": ["HSE06 single point with band energies (60 atoms, 4 k-points, bands at 6 k-points): 3.4 min on 32 vCPUs (Intel Xeon).", "r²SCAN single point with independent-particle optics (60 atoms, 16 k-points, 558 bands, k·p interpolation between the k-points): 92 s on 16 vCPUs (AMD EPYC).", "r²SCAN single point with independent-particle optics (60 atoms, 16 k-points, 1 k-point for the optics, 192 empty bands): 81 s on 16 vCPUs (AMD EPYC).", "Together these used 2.6 vCPU-hours."]}}